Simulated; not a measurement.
{"formula": "BaSr2Al2Sn2", "space_group": "Immm", "property": "phonon-limited electrical resistivity", "method": {"name": "Harmonic phonons and their coupling to the electrons by linear response in r²SCAN, without spin–orbit coupling, and then the Boltzmann equation, whose result our own script scales to the converged plasma energy", "program": "dft", "known_error": "In our tests it gave 0.35 to 1.6 times the measured resistivities of 37 compounds, and typically 0.85 times."}, "notes": ["The mesh of phonons stands for a supercell 14 Å wide. The electrons' smearing of 0.4 eV, with which the phonons were calculated, can hide a weak charge-density wave. For the sums over the Fermi surface, the phonons and their coupling were interpolated onto a much denser mesh.", "The resistivity that is given without an axis is the inverse of the conductivity's mean over directions, the mean free path is a mean too, and the plasma energy a root mean square.", "In our tests on 20 superconductors, λ in r²SCAN was typically 1.5 times the value inferred from experiment."], "caution": "Some of these results are doubtful; see the notes after them.", "values": {"resistivity_300K_microohm_cm": 82, "resistivity_by_axis_300K_microohm_cm": {"a": 47, "b": 72, "c": 610}, "resistivity_rise_300K_percent_per_K": 0.36, "resistivity_77K_microohm_cm": 14, "resistivity_of_8nm_wire_along_best_of_three_axes_300K_microohm_cm": 68, "current_weighted_mean_free_path_300K_nm": 6.3, "drude_lifetime_300K_fs": 12, "electronic_thermal_conductivity_by_wiedemann_franz_300K_W_per_m_K": 9.0, "plasma_energy_eV": 2.2, "plasma_energy_by_axis_eV": {"a": 2.8, "b": 2.4, "c": 0.8}, "root_mean_square_fermi_speed_1e6_m_per_s": 0.45, "states_of_both_spins_at_fermi_level_per_eV_per_atom": 0.31, "electron_phonon_coupling_lambda": 0.33, "transport_electron_phonon_coupling": 0.35, "phonon_energy_below_which_half_of_the_transport_coupling_lies_meV": 14, "phonon_energy_below_which_half_of_the_resistivity_at_77K_lies_meV": 13}, "structure": {"cell": {"a": 4.537, "b": 5.131, "c": 19.993}, "sites": [["Ba", "2a", 0, 0, 0], ["Sr", "4j", 0.5, 0, 0.1829], ["Al", "4i", 0, 0, 0.4357], ["Sn", "4j", 0.5, 0, 0.3578]], "relaxed_in": "r²SCAN", "starting_structure": "a calculated one from the Open Quantum Materials Database"}, "ground_state": {"method": "r²SCAN", "program": "dft", "energy_above_hull_meV_per_atom": 0, "magnetic_order": "none"}, "notes_on_the_results": {"notes": ["In μΩ cm, the resistivity is 1207 times the transport coupling, λ_tr, over the square of the plasma energy in eV, times 0.97 for how fully 300 K excites the phonons, and times 0.98 for the rest: the current favours the states that scatter least, and the bands change within kT of the Fermi level. The rise with temperature and the value at 77 K are by Ziman's formula, which at 77 K lay 10 to 80% above the full Boltzmann equation in our tests.", "The wire is a square one along a, the best of three directions at right angles, whose walls scatter every electron diffusely. Wires in other directions may differ: in our two tests on cubic metals, they gave up to 7% more in NiAl, and about twice as much in ReO₃.", "The mean free path isn't scaled to the converged plasma energy, and its convergence with the mesh for the Fermi surface wasn't checked. With an eighth of the points on the mesh for the Fermi surface, the resistivity comes out within 1%, and the wire's differs by under 1%. The full mesh's density of states is within 3% of the converged one. The phonons' own mesh wasn't refined. The phonons were calculated directly at none of the wavevectors that would double the primitive cell, so an instability there could be missed."]}, "run_times": {"this_property": ["r²SCAN single point, 2 runs (7 atoms): 9 s (48 k-points) and 33 s (384 k-points) on 4 vCPUs (Intel Xeon).", "r²SCAN relaxation (7 atoms, 160 k-points, 2 steps): 4 s on 16 vCPUs (AMD EPYC).", "r²SCAN DFPT electron–phonon coupling with its ground state, Boltzmann resistivity and Eliashberg equations (7 atoms, 72 k-points, 9-point q-mesh, 1,944-point fine k- and q-mesh): 56 min on 16 vCPUs (Intel Xeon).", "Together these used 15 vCPU-hours."]}}